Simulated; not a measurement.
{"formula": "CuRhO2", "space_group": "R-3m", "property": "point defect", "of": {"defect": "Rh on Cu's site"}, "method": {"name": "HSE06 supercell at one k-point, with the atoms held where r²SCAN left them after a search in PBEsol, and corrected for its size", "program": "VASP 6.6.1, with our DFT code for the band gap and the permittivities, and pydefect 0.10.1 for the correction"}, "notes": ["Charges from +4 to −2 were calculated, in a supercell of 72 atoms whose images lie 9.6 Å apart. There, at one mean-value k-point, away from Γ, VASP relaxed 20 defect structures with PBEsol, and then, with r²SCAN, the best at each charge that the defect held. A relaxation stops, often at its first step in the second functional, once it is predicted to gain under 4 meV more in the first or 8 meV in the second, and that gain is counted. One that runs out of steps may have up to 50 meV left. The size correction (after Kumagai and Oba) uses a static permittivity of 9.2 to 12.3 by axis.", "VASP then ran HSE06 on four of the defect's structures and on the perfect cell, with the atoms held. Those are the states that were stable in r²SCAN or might become so, with any other spin that lay lowest in PBEsol but that neither of the two could hold, and the hybrid hasn't tested any other charge. The valence-band top is the perfect cell's highest level, moved by r²SCAN's step from its k-point to the true top, and the gap of 2.3 eV is HSE06's by our DFT code.", "Each charge's spin was chosen at a k-point that splits degenerate levels, and in PBEsol unless another came close there, so a higher one may be the true one. Only the nearest neighbours are listed, so longer bonds may be left out.", "The remaining notes are on the crystal's structure and ground state.", "r²SCAN puts Cu's and Ag's filled d levels too high, so such a compound's gap is typically 0.8 to 1.5 eV too narrow, and can close."], "caution": "Some of these results are doubtful; see the notes after them.", "structure": {"cell": {"a": 3.085, "c": 17.024}, "sites": [["Cu", "3a", 0, 0, 0], ["Rh", "3b", 0, 0, 0.5], ["O", "6c", 0, 0, 0.1072]], "relaxed_in": "r²SCAN", "starting_structure": "a measured one from the Crystallography Open Database"}, "values": {"host_band_gap_eV": 2.25, "stable_charges": [1, 0, -1, -2], "transition_levels": [{"charges": "+1/0", "above_valence_band_eV": 0.41, "below_conduction_band_eV": 1.84}, {"charges": "0/-1", "above_valence_band_eV": 1.57, "below_conduction_band_eV": 0.69}, {"charges": "-1/-2", "above_valence_band_eV": 2.23, "below_conduction_band_eV": 0.02}]}, "ground_state": {"method": "r²SCAN", "program": "our DFT code", "energy_above_hull_meV_per_atom": 0, "magnetic_order": "none"}, "notes_on_the_results": {"notes": ["As the Fermi level rises through the gap, the defect's charge goes from +1 to 0, then −1, then −2. (+1/0) lies 0.41 eV above the valence-band top and 1.84 eV below the conduction-band bottom. (0/−1) lies 1.57 eV above the valence-band top and 0.69 eV below the conduction-band bottom. (−1/−2) lies 2.23 eV above the valence-band top and 0.02 eV below the conduction-band bottom.", "Counting from the valence-band top, the study from r²SCAN's energies, in the same gap, has (+1/0) at 0.75 eV; (0/−1) at 1.51 eV; (−1/−2) at 1.99 eV. Not all of that study's levels are settled.", "At a charge of +1, with one unpaired electron and 56% of the atoms' spin on one Rh, it has 2 O at 1.94 Å, where Cu had 2 O at 1.83 Å. At a charge of 0, it has 2 O at 1.95 Å, where Cu had 2 O at 1.83 Å. At a charge of −1, with one unpaired electron and 41% of the atoms' spin on one Rh, it has 2 O at 1.95 Å, where Cu had 2 O at 1.83 Å. At a charge of −2, it has 2 O at 1.94 Å, where Cu had 2 O at 1.83 Å.", "Where Rh has a partly filled d or f shell, its levels are less sure, since its structures and spins come from semilocal functionals, and a hybrid too can misplace such a shell. This method has missed carriers that trap themselves on low-spin Co in its oxides, so it may miss one on Rh here, and a level near a band edge may in truth be deeper. That near the conduction-band bottom, and at so high a charge, (−1/−2) may not lie in the gap at all, given the error of the correction for the cell's size."], "on_the_method": {"known_error": "This sort of defect wasn't checked systematically, but donors' levels deeper than 0.1 eV were 0.3 eV from measured ones on average, and anion vacancies' 0.5 eV."}}, "run_times": {"this_property": ["Our DFT code, r²SCAN single point (4 atoms, 256 k-points): 4 s on 4 vCPUs (AMD EPYC).", "Our DFT code, HSE06 single point with band energies (4 atoms, 432 k-points, bands at 4 k-points): 44 s on 16 vCPUs (AMD EPYC).", "Our DFT code, r²SCAN single point with band energies (4 atoms, 400 k-points, bands at 4 k-points): 6 s on 4 vCPUs (AMD EPYC).", "Our DFT code, r²SCAN DFPT Γ-point phonons, permittivity and Born charges with their ground state (4 atoms, 500 k-points, further k-points of its own for the field's response): 29 s on 4 vCPUs (Intel Xeon Platinum 8488C).", "pydefect, finite-size charge corrections, 23 runs: 2 to 3 s each on 4 vCPUs (AMD EPYC), summing to 51 s.", "Its runs, timed or not, include those on the perfect crystal, and the semilocal search for the defect's structures."]}}